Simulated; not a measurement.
{"series": "Hf0.5Zr0.5O2 with 2 X on cation sites and 2 Ta on cation sites, in a cell of 32 formula units, as a (001) film at 0% strain", "what_changes": "the element X", "about": "These values are gathered from the members' own records, and the series may have further members that aren't given here. A pair of members is compared in the methods that have both. The methods disagree on it if two put it in opposite orders, each by more than any stated margin, and it's otherwise too close to tell if one is within that margin. Signs are counted likewise. A percentage is null where the mean size is within the margin. Agreement between methods doesn't show that they're right.", "quantities": [{"quantity": "the monoclinic (P2₁/c) phase's energy over that of the polar phase in the film's named orientation, in meV per formula unit", "methods_and_checks": ["DFT, from structures that the learned potential PET-MAD proposed. Each semilocal functional has its own relaxations, and any other method is a single point on those of r²SCAN+rVV10. A film is a bulk cell, strained from its own composition's stress-free polar phase. This phase takes its lowest orientation on that plane in r²SCAN+rVV10, while the polar one that it's set against isn't turned. The other methods mostly keep that orientation, which needn't be their lowest. The nearest checks against measurements follow, for r²SCAN+rVV10. The tetragonal phase's energy over the monoclinic's at 0 K, against the heats of that change in hot HfO2 and ZrO2: 28% too high on 2 values (mark 30%); the change is 98% off. This missed our marks. Whether the dopants with which one lab found a high remanent polarisation (Y, La, Sr, Ba, Nd, Sm and Er) favour polar over monoclinic HfO2, at 6.25%, more than those with a low one (Al, Ga, In, Mg, Co and Ni): 42 of 42 pairs go the right way. This met our marks. The order within either group wasn't tested. Which way HfO2's phases move with more Y, Sr, Ba, Mg or Ce, against experiment: 5 of 6 go the right way. This met our marks. The wrong one is Mg's."], "members": [{"member": "Y", "r²SCAN+rVV10": -27.8, "r²SCAN": -41.4, "PBEsol": -44.4, "LDA": -33.3, "HSE06": -49.2}, {"member": "La", "r²SCAN+rVV10": -15.1, "r²SCAN": -28.6, "PBEsol": -31.4, "LDA": -19.3, "HSE06": -36.5}, {"member": "Al", "r²SCAN+rVV10": -23.2, "r²SCAN": -33.2, "PBEsol": -40.7, "LDA": -32.7, "HSE06": -43.4}], "agreement": {"margin": 2.0, "all methods": {"on_each_member's_sign": {"agree": 3, "disagree": 0}, "on_each_pair's_order": {"agree": 2, "disagree": 0, "too_close_to_tell": 1}}, "r²SCAN against r²SCAN+rVV10": {"on_each_member's_sign": {"agree": 3, "disagree": 0}, "on_each_pair's_order": {"agree": 3, "disagree": 0}, "mean_difference": -12.4, "mean_absolute_difference_as_percent_of_the_mean_size": 56.1, "mean_absolute_difference_in_changes_between_members_as_percent_of_their_mean_size": 28.3}, "PBEsol against r²SCAN+rVV10": {"on_each_member's_sign": {"agree": 3, "disagree": 0}, "on_each_pair's_order": {"agree": 3, "disagree": 0}, "mean_difference": -16.8, "mean_absolute_difference_as_percent_of_the_mean_size": 76.2, "mean_absolute_difference_in_changes_between_members_as_percent_of_their_mean_size": 9.4}, "LDA against r²SCAN+rVV10": {"on_each_member's_sign": {"agree": 3, "disagree": 0}, "on_each_pair's_order": {"agree": 2, "disagree": 0, "too_close_to_tell": 1}, "mean_difference": -6.4, "mean_absolute_difference_as_percent_of_the_mean_size": 29.0, "mean_absolute_difference_in_changes_between_members_as_percent_of_their_mean_size": 41.7}, "HSE06 against r²SCAN+rVV10": {"on_each_member's_sign": {"agree": 3, "disagree": 0}, "on_each_pair's_order": {"agree": 3, "disagree": 0}, "mean_difference": -21.0, "mean_absolute_difference_as_percent_of_the_mean_size": 95.3, "mean_absolute_difference_in_changes_between_members_as_percent_of_their_mean_size": 9.4}}}, {"quantity": "the tetragonal (P4₂/nmc) phase's energy over that of the polar phase in the film's named orientation, in meV per formula unit", "methods_and_checks": ["DFT, from structures that the learned potential PET-MAD proposed. Each semilocal functional has its own relaxations, and any other method is a single point on those of r²SCAN+rVV10. A film is a bulk cell, strained from its own composition's stress-free polar phase. This phase takes its lowest orientation on that plane in r²SCAN+rVV10, while the polar one that it's set against isn't turned. The other methods mostly keep that orientation, which needn't be their lowest. The nearest checks against measurements follow, for r²SCAN+rVV10. The tetragonal phase's energy over the monoclinic's at 0 K, against the heats of that change in hot HfO2 and ZrO2: 28% too high on 2 values (mark 30%); the change is 98% off. This missed our marks. Whether the dopants with which one lab found a high remanent polarisation (Y, La, Sr, Ba, Nd, Sm and Er) favour polar over monoclinic HfO2, at 6.25%, more than those with a low one (Al, Ga, In, Mg, Co and Ni): 42 of 42 pairs go the right way. This met our marks. The order within either group wasn't tested. Which way HfO2's phases move with more Y, Sr, Ba, Mg or Ce, against experiment: 5 of 6 go the right way. This met our marks. The wrong one is Mg's."], "members": [{"member": "Y", "r²SCAN+rVV10": 41.9, "r²SCAN": 40.7, "PBEsol": 41.7, "LDA": 36.0, "HSE06": 41.4}, {"member": "La", "note": "Its own record lists a doubt. The cell that is listed as tetragonal is so only on average. It has distorted with the cell's own period, and only 68% of the Hf and Zr that could have eight bonds keep them. An undistorted tetragonal phase would lie higher. In r²SCAN, the tetragonal phase relaxed to a structure nearer to the polar phase.", "r²SCAN+rVV10": 29.4, "PBEsol": 28.7, "LDA": 25.1, "HSE06": 26.7}, {"member": "Al", "note": "Its own record lists a doubt. The cell that is listed as tetragonal is so only on average. It has distorted with the cell's own period, and only 61% of the Hf and Zr that could have eight bonds keep them. An undistorted tetragonal phase would lie higher.", "r²SCAN+rVV10": 20.1, "r²SCAN": 17.3, "PBEsol": 21.4, "LDA": 20.0, "HSE06": 15.8}], "agreement": {"margin": 2.0, "all methods": {"on_each_member's_sign": {"agree": 3, "disagree": 0}, "on_each_pair's_order": {"agree": 3, "disagree": 0}}, "PBEsol against r²SCAN+rVV10": {"on_each_member's_sign": {"agree": 3, "disagree": 0}, "on_each_pair's_order": {"agree": 3, "disagree": 0}, "mean_difference": 0.133, "mean_absolute_difference_as_percent_of_the_mean_size": 2.4, "mean_absolute_difference_in_changes_between_members_as_percent_of_their_mean_size": 9.2}, "LDA against r²SCAN+rVV10": {"on_each_member's_sign": {"agree": 3, "disagree": 0}, "on_each_pair's_order": {"agree": 3, "disagree": 0}, "mean_difference": -3.43, "mean_absolute_difference_as_percent_of_the_mean_size": 11.3, "mean_absolute_difference_in_changes_between_members_as_percent_of_their_mean_size": 26.6}, "HSE06 against r²SCAN+rVV10": {"on_each_member's_sign": {"agree": 3, "disagree": 0}, "on_each_pair's_order": {"agree": 3, "disagree": 0}, "mean_difference": -2.5, "mean_absolute_difference_as_percent_of_the_mean_size": 8.2, "mean_absolute_difference_in_changes_between_members_as_percent_of_their_mean_size": 17.4}, "r²SCAN against r²SCAN+rVV10": {"on_each_member's_sign": {"agree": 2, "disagree": 0}, "on_each_pair's_order": {"agree": 1, "disagree": 0}, "mean_difference": -2.0, "mean_absolute_difference_as_percent_of_the_mean_size": 6.5, "mean_absolute_difference_in_changes_between_members_as_percent_of_their_mean_size": 7.3}}}, {"quantity": "the best-oriented polar phase's energy over that of the polar phase in the film's named orientation, in meV per formula unit", "methods_and_checks": ["DFT, from structures that the learned potential PET-MAD proposed. Each semilocal functional has its own relaxations, and any other method is a single point on those of r²SCAN+rVV10. A film is a bulk cell, strained from its own composition's stress-free polar phase. This phase takes its lowest orientation on that plane in r²SCAN+rVV10, while the polar one that it's set against isn't turned. The other methods mostly keep that orientation, which needn't be their lowest. The nearest checks against measurements follow, for r²SCAN+rVV10. The tetragonal phase's energy over the monoclinic's at 0 K, against the heats of that change in hot HfO2 and ZrO2: 28% too high on 2 values (mark 30%); the change is 98% off. This missed our marks. Whether the dopants with which one lab found a high remanent polarisation (Y, La, Sr, Ba, Nd, Sm and Er) favour polar over monoclinic HfO2, at 6.25%, more than those with a low one (Al, Ga, In, Mg, Co and Ni): 42 of 42 pairs go the right way. This met our marks. The order within either group wasn't tested. Which way HfO2's phases move with more Y, Sr, Ba, Mg or Ce, against experiment: 5 of 6 go the right way. This met our marks. The wrong one is Mg's."], "members": [{"member": "Y", "r²SCAN+rVV10": 0.0, "r²SCAN": 0.0, "PBEsol": 0.0, "LDA": 0.0, "HSE06": 0.0}, {"member": "La", "r²SCAN+rVV10": 0.0, "r²SCAN": 0.0, "PBEsol": 0.0, "LDA": 0.0, "HSE06": 0.0}, {"member": "Al", "r²SCAN+rVV10": 0.0, "r²SCAN": 0.0, "PBEsol": 0.0, "LDA": 0.0, "HSE06": 0.0}], "agreement": {"margin": 2.0, "all methods": {"on_each_member's_sign": {"agree": 0, "disagree": 0, "too_close_to_tell": 3}, "on_each_pair's_order": {"agree": 0, "disagree": 0, "too_close_to_tell": 3}}, "r²SCAN against r²SCAN+rVV10": {"on_each_member's_sign": {"agree": 0, "disagree": 0, "too_close_to_tell": 3}, "on_each_pair's_order": {"agree": 0, "disagree": 0, "too_close_to_tell": 3}, "mean_difference": 0.0, "mean_absolute_difference_as_percent_of_the_mean_size": null, "mean_absolute_difference_in_changes_between_members_as_percent_of_their_mean_size": null}, "PBEsol against r²SCAN+rVV10": {"on_each_member's_sign": {"agree": 0, "disagree": 0, "too_close_to_tell": 3}, "on_each_pair's_order": {"agree": 0, "disagree": 0, "too_close_to_tell": 3}, "mean_difference": 0.0, "mean_absolute_difference_as_percent_of_the_mean_size": null, "mean_absolute_difference_in_changes_between_members_as_percent_of_their_mean_size": null}, "LDA against r²SCAN+rVV10": {"on_each_member's_sign": {"agree": 0, "disagree": 0, "too_close_to_tell": 3}, "on_each_pair's_order": {"agree": 0, "disagree": 0, "too_close_to_tell": 3}, "mean_difference": 0.0, "mean_absolute_difference_as_percent_of_the_mean_size": null, "mean_absolute_difference_in_changes_between_members_as_percent_of_their_mean_size": null}, "HSE06 against r²SCAN+rVV10": {"on_each_member's_sign": {"agree": 0, "disagree": 0, "too_close_to_tell": 3}, "on_each_pair's_order": {"agree": 0, "disagree": 0, "too_close_to_tell": 3}, "mean_difference": 0.0, "mean_absolute_difference_as_percent_of_the_mean_size": null, "mean_absolute_difference_in_changes_between_members_as_percent_of_their_mean_size": null}}}, {"quantity": "the polar phase's gap, in eV", "methods_and_checks": ["DFT, from structures that the learned potential PET-MAD proposed. Each semilocal functional has its own relaxations, and any other method is a single point on those of r²SCAN+rVV10. A film is a bulk cell, strained from its own composition's stress-free polar phase. The gap counts a defect's level. The nearest checks against measurements follow. The HSE06 gap, against a film of Hf0.5Zr0.5O2: 6% too high on 1 value (mark 10%). This met our marks."], "members": [{"member": "Y", "r²SCAN+rVV10": 4.19, "r²SCAN": 4.19, "PBEsol": 3.69, "LDA": 3.69, "HSE06": 5.33}, {"member": "La", "r²SCAN+rVV10": 4.12, "r²SCAN": 4.14, "PBEsol": 3.62, "LDA": 3.61, "HSE06": 5.26}, {"member": "Al", "r²SCAN+rVV10": 4.21, "r²SCAN": 4.22, "PBEsol": 3.72, "LDA": 3.71, "HSE06": 5.36}], "agreement": {"margin": 0.03, "all methods": {"on_each_member's_sign": {"agree": 3, "disagree": 0}, "on_each_pair's_order": {"agree": 2, "disagree": 0, "too_close_to_tell": 1}}, "r²SCAN against r²SCAN+rVV10": {"on_each_member's_sign": {"agree": 3, "disagree": 0}, "on_each_pair's_order": {"agree": 2, "disagree": 0, "too_close_to_tell": 1}, "mean_difference": 0.01, "mean_absolute_difference_as_percent_of_the_mean_size": 0.2, "mean_absolute_difference_in_changes_between_members_as_percent_of_their_mean_size": 22.2}, "PBEsol against r²SCAN+rVV10": {"on_each_member's_sign": {"agree": 3, "disagree": 0}, "on_each_pair's_order": {"agree": 2, "disagree": 0, "too_close_to_tell": 1}, "mean_difference": -0.497, "mean_absolute_difference_as_percent_of_the_mean_size": 11.9, "mean_absolute_difference_in_changes_between_members_as_percent_of_their_mean_size": 11.1}, "LDA against r²SCAN+rVV10": {"on_each_member's_sign": {"agree": 3, "disagree": 0}, "on_each_pair's_order": {"agree": 2, "disagree": 0, "too_close_to_tell": 1}, "mean_difference": -0.503, "mean_absolute_difference_as_percent_of_the_mean_size": 12.1, "mean_absolute_difference_in_changes_between_members_as_percent_of_their_mean_size": 11.1}, "HSE06 against r²SCAN+rVV10": {"on_each_member's_sign": {"agree": 3, "disagree": 0}, "on_each_pair's_order": {"agree": 2, "disagree": 0, "too_close_to_tell": 1}, "mean_difference": 1.14, "mean_absolute_difference_as_percent_of_the_mean_size": 27.4, "mean_absolute_difference_in_changes_between_members_as_percent_of_their_mean_size": 11.1}}}, {"quantity": "the barrier to uniform reversal by the tetragonal structure, in meV per formula unit", "methods_and_checks": ["DFT, from structures that the learned potential PET-MAD proposed. Each semilocal functional has its own relaxations, and any other method is a single point on those of r²SCAN+rVV10. A film is a bulk cell, strained from its own composition's stress-free polar phase. A barrier is its top over the starting state, so it leaves out the larger climb from any lower structure on the way. Barriers have no measured values. The nearest checks against measurements follow, for r²SCAN+rVV10. The steepest slope of a uniform reversal's energy against its polarisation, on the route where it's least, against the coercive fields along c of (111) HfO2 films with Ce, Y or Zr: 7.7 times as large on 5 values (mark 50%). This missed our marks. Films switch by nuclei and moving walls."], "members": [{"member": "Y", "r²SCAN+rVV10": 52.8, "r²SCAN": 51.1, "PBEsol": 51.1, "LDA": 49.8, "HSE06": 50.4}, {"member": "La", "note": "Its own record lists a doubt. The free path reaches the same state as the route by the tetragonal structure over a lower top whose rows are also in step, so that band's barrier may be only an upper bound. The rest of the free path needn't be uniform, though.", "r²SCAN": 41.7, "PBEsol": 41.1, "LDA": 39.2, "HSE06": 41.5}, {"member": "Al", "r²SCAN+rVV10": 41.7, "r²SCAN": 35.4, "PBEsol": 41.2, "LDA": 45.1, "HSE06": 34.4}]}, {"quantity": "the barrier to uniform reversal across the cation planes, in meV per formula unit", "methods_and_checks": ["DFT, from structures that the learned potential PET-MAD proposed. Each semilocal functional has its own relaxations, and any other method is a single point on those of r²SCAN+rVV10. A film is a bulk cell, strained from its own composition's stress-free polar phase. A barrier is its top over the starting state, so it leaves out the larger climb from any lower structure on the way. Barriers have no measured values. The nearest checks against measurements follow, for r²SCAN+rVV10. The steepest slope of a uniform reversal's energy against its polarisation, on the route where it's least, against the coercive fields along c of (111) HfO2 films with Ce, Y or Zr: 7.7 times as large on 5 values (mark 50%). This missed our marks. Films switch by nuclei and moving walls."], "members": [{"member": "Y", "r²SCAN+rVV10": 146.9, "r²SCAN": 160.0, "PBEsol": 150.1, "LDA": 146.8, "HSE06": 178.5}, {"member": "La", "r²SCAN+rVV10": 139.7, "r²SCAN": 152.6, "PBEsol": 142.3, "LDA": 139.0, "HSE06": 170.6}, {"member": "Al", "r²SCAN+rVV10": 149.5, "r²SCAN": 166.3, "PBEsol": 149.7, "LDA": 143.0, "HSE06": 181.7}], "agreement": {"margin": 2.0, "all methods": {"on_each_member's_sign": {"agree": 3, "disagree": 0}, "on_each_pair's_order": {"agree": 2, "disagree": 1}}, "r²SCAN against r²SCAN+rVV10": {"on_each_member's_sign": {"agree": 3, "disagree": 0}, "on_each_pair's_order": {"agree": 3, "disagree": 0}, "mean_difference": 14.3, "mean_absolute_difference_as_percent_of_the_mean_size": 9.8, "mean_absolute_difference_in_changes_between_members_as_percent_of_their_mean_size": 39.8}, "PBEsol against r²SCAN+rVV10": {"on_each_member's_sign": {"agree": 3, "disagree": 0}, "on_each_pair's_order": {"agree": 2, "disagree": 0, "too_close_to_tell": 1}, "mean_difference": 2.0, "mean_absolute_difference_as_percent_of_the_mean_size": 1.4, "mean_absolute_difference_in_changes_between_members_as_percent_of_their_mean_size": 30.6}, "LDA against r²SCAN+rVV10": {"on_each_member's_sign": {"agree": 3, "disagree": 0}, "on_each_pair's_order": {"agree": 2, "disagree": 1}, "mean_difference": -2.43, "mean_absolute_difference_as_percent_of_the_mean_size": 1.7, "mean_absolute_difference_in_changes_between_members_as_percent_of_their_mean_size": 65.3}, "HSE06 against r²SCAN+rVV10": {"on_each_member's_sign": {"agree": 3, "disagree": 0}, "on_each_pair's_order": {"agree": 3, "disagree": 0}, "mean_difference": 31.6, "mean_absolute_difference_as_percent_of_the_mean_size": 21.7, "mean_absolute_difference_in_changes_between_members_as_percent_of_their_mean_size": 13.3}}}, {"quantity": "the barrier on the lowest free path found, in meV per formula unit", "methods_and_checks": ["DFT, from structures that the learned potential PET-MAD proposed. Each semilocal functional has its own relaxations, and any other method is a single point on those of r²SCAN+rVV10. A film is a bulk cell, strained from its own composition's stress-free polar phase. A barrier is its top over the starting state, so it leaves out the larger climb from any lower structure on the way. On a free path the rows of atoms needn't reverse in step, so its barrier depends on the cell's size. The main method is r²SCAN+rVV10. The other methods have only the saddle that is highest in the main one. Barriers have no measured values. The nearest checks against measurements follow, for r²SCAN+rVV10. The steepest slope of a uniform reversal's energy against its polarisation, on the route where it's least, against the coercive fields along c of (111) HfO2 films with Ce, Y or Zr: 7.7 times as large on 5 values (mark 50%). This missed our marks. Films switch by nuclei and moving walls."], "members": [{"member": "Y", "r²SCAN+rVV10": 36.8, "r²SCAN": 37.3, "PBEsol": 33.5, "LDA": 35.9, "HSE06": 39.7}, {"member": "La", "note": "Its rows are in step at its top.", "r²SCAN+rVV10": 31.4, "r²SCAN": 29.5, "PBEsol": 30.4, "LDA": 25.6, "HSE06": 32.2}, {"member": "Al", "r²SCAN+rVV10": 31.6, "r²SCAN": 25.7, "PBEsol": 33.3, "LDA": 37.8, "HSE06": 25.6}], "agreement": {"margin": 2.0, "all methods": {"on_each_member's_sign": {"agree": 3, "disagree": 0}, "on_each_pair's_order": {"agree": 1, "disagree": 1, "too_close_to_tell": 1}}, "r²SCAN against r²SCAN+rVV10": {"on_each_member's_sign": {"agree": 3, "disagree": 0}, "on_each_pair's_order": {"agree": 2, "disagree": 0, "too_close_to_tell": 1}, "mean_difference": -2.43, "mean_absolute_difference_as_percent_of_the_mean_size": 8.3, "mean_absolute_difference_in_changes_between_members_as_percent_of_their_mean_size": 118.5}, "PBEsol against r²SCAN+rVV10": {"on_each_member's_sign": {"agree": 3, "disagree": 0}, "on_each_pair's_order": {"agree": 1, "disagree": 0, "too_close_to_tell": 2}, "mean_difference": -0.867, "mean_absolute_difference_as_percent_of_the_mean_size": 6.0, "mean_absolute_difference_in_changes_between_members_as_percent_of_their_mean_size": 92.6}, "LDA against r²SCAN+rVV10": {"on_each_member's_sign": {"agree": 3, "disagree": 0}, "on_each_pair's_order": {"agree": 1, "disagree": 0, "too_close_to_tell": 2}, "mean_difference": -0.167, "mean_absolute_difference_as_percent_of_the_mean_size": 12.9, "mean_absolute_difference_in_changes_between_members_as_percent_of_their_mean_size": 222.2}, "HSE06 against r²SCAN+rVV10": {"on_each_member's_sign": {"agree": 3, "disagree": 0}, "on_each_pair's_order": {"agree": 2, "disagree": 0, "too_close_to_tell": 1}, "mean_difference": -0.767, "mean_absolute_difference_as_percent_of_the_mean_size": 9.7, "mean_absolute_difference_in_changes_between_members_as_percent_of_their_mean_size": 164.8}}}, {"quantity": "the polarisation that reverses by the tetragonal structure, in μC/cm²", "methods_and_checks": ["DFT, from structures that the learned potential PET-MAD proposed. Each semilocal functional has its own relaxations, and any other method is a single point on those of r²SCAN+rVV10. A film is a bulk cell, strained from its own composition's stress-free polar phase. The nearest checks against measurements follow, for r²SCAN+rVV10. The polarisation by the tetragonal route, against spontaneous ones inferred from Y-doped HfO2 films: 12% off on 3 values (mark 20%). This met our marks. That polarisation, against √3 times the remanent one of (111) HfO2 films with Ce, Y or Zr: 2.1 times as large on 5 values (mark 20%); the changes are 46% off; 2 of 2 go the right way. This missed our marks. A remanent value counts only the part of a film that is polar and switches."], "members": [{"member": "Y", "r²SCAN+rVV10": 52.9, "r²SCAN": 50.8, "PBEsol": 53.5, "LDA": 55.7}, {"member": "La", "r²SCAN+rVV10": 50.9, "r²SCAN": 48.6, "PBEsol": 51.3, "LDA": 53.4}, {"member": "Al", "r²SCAN+rVV10": 48.4, "r²SCAN": 45.2, "PBEsol": 49.2, "LDA": 52.4}], "agreement": {"margin": 0.3, "all methods": {"on_each_member's_sign": {"agree": 3, "disagree": 0}, "on_each_pair's_order": {"agree": 3, "disagree": 0}}, "r²SCAN against r²SCAN+rVV10": {"on_each_member's_sign": {"agree": 3, "disagree": 0}, "on_each_pair's_order": {"agree": 3, "disagree": 0}, "mean_difference": -2.53, "mean_absolute_difference_as_percent_of_the_mean_size": 5.0, "mean_absolute_difference_in_changes_between_members_as_percent_of_their_mean_size": 24.4}, "PBEsol against r²SCAN+rVV10": {"on_each_member's_sign": {"agree": 3, "disagree": 0}, "on_each_pair's_order": {"agree": 3, "disagree": 0}, "mean_difference": 0.6, "mean_absolute_difference_as_percent_of_the_mean_size": 1.2, "mean_absolute_difference_in_changes_between_members_as_percent_of_their_mean_size": 8.9}, "LDA against r²SCAN+rVV10": {"on_each_member's_sign": {"agree": 3, "disagree": 0}, "on_each_pair's_order": {"agree": 3, "disagree": 0}, "mean_difference": 3.1, "mean_absolute_difference_as_percent_of_the_mean_size": 6.1, "mean_absolute_difference_in_changes_between_members_as_percent_of_their_mean_size": 33.3}}}, {"quantity": "the polarisation that reverses across the cation planes, in μC/cm²", "methods_and_checks": ["DFT, from structures that the learned potential PET-MAD proposed. Each semilocal functional has its own relaxations, and any other method is a single point on those of r²SCAN+rVV10. A film is a bulk cell, strained from its own composition's stress-free polar phase. The nearest checks against measurements follow, for r²SCAN+rVV10. The polarisation by the tetragonal route, against spontaneous ones inferred from Y-doped HfO2 films: 12% off on 3 values (mark 20%). This met our marks. That polarisation, against √3 times the remanent one of (111) HfO2 films with Ce, Y or Zr: 2.1 times as large on 5 values (mark 20%); the changes are 46% off; 2 of 2 go the right way. This missed our marks. A remanent value counts only the part of a film that is polar and switches."], "members": [{"member": "Y", "r²SCAN+rVV10": 67.6, "r²SCAN": 69.0, "PBEsol": 67.3, "LDA": 67.1}, {"member": "La", "r²SCAN+rVV10": 68.4, "r²SCAN": 70.0, "PBEsol": 68.4, "LDA": 68.3}, {"member": "Al", "r²SCAN+rVV10": 74.2, "r²SCAN": 76.6, "PBEsol": 73.6, "LDA": 72.5}], "agreement": {"margin": 0.3, "all methods": {"on_each_member's_sign": {"agree": 3, "disagree": 0}, "on_each_pair's_order": {"agree": 3, "disagree": 0}}, "r²SCAN against r²SCAN+rVV10": {"on_each_member's_sign": {"agree": 3, "disagree": 0}, "on_each_pair's_order": {"agree": 3, "disagree": 0}, "mean_difference": 1.8, "mean_absolute_difference_as_percent_of_the_mean_size": 2.6, "mean_absolute_difference_in_changes_between_members_as_percent_of_their_mean_size": 15.2}, "PBEsol against r²SCAN+rVV10": {"on_each_member's_sign": {"agree": 3, "disagree": 0}, "on_each_pair's_order": {"agree": 3, "disagree": 0}, "mean_difference": -0.3, "mean_absolute_difference_as_percent_of_the_mean_size": 0.4, "mean_absolute_difference_in_changes_between_members_as_percent_of_their_mean_size": 9.1}, "LDA against r²SCAN+rVV10": {"on_each_member's_sign": {"agree": 3, "disagree": 0}, "on_each_pair's_order": {"agree": 3, "disagree": 0}, "mean_difference": -0.767, "mean_absolute_difference_as_percent_of_the_mean_size": 1.1, "mean_absolute_difference_in_changes_between_members_as_percent_of_their_mean_size": 24.2}}}]}